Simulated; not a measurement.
{"material": "I4/mmm In(110) on F-43m BN(110)", "family": "metals on semiconductors and insulators", "design": {"substrate": "BN F-43m", "film": "In", "fit": 1}, "method": "One abrupt interface between two stoichiometric slabs in vacuum, at 0 K, with the film strained to the substrate. Indices are on the axes of each space group's standard setting. Each crystal was relaxed beforehand in r²SCAN+rVV10 in VASP. The learned potential PET-MAD ranked its faces and endings, and with D3 chose the arrangement, and but for magnetic metals and some other magnets set the film's thinning and inner displacements and each slab's far face, which DFT holds as they are. r²SCAN+rVV10 in our DFT code (PAW, 480 eV, dipole correction) relaxed up to 6 Å on each side of the interface, and the same atoms of each slab alone, for up to three pairs of endings. The values are those of the pair with the highest work of separation less the cost of its two cuts, which is the potential's less what the bare slabs gain in DFT. Band edges are those of the unstrained bulk crystals in HSE06, plus any spin–orbit shift from r²SCAN in VASP, lined up by the atoms' potentials in each slab's middle, and followed to the interface along any field there.", "check_against_measurements": {"summary": "The barriers were compared with published measurements on 249 pairs, whatever face was measured and with a pair's two barriers related by its measured gap, and were 0.45 eV off for electrons and 0.53 for holes (root mean square), with the largest misses on wide gaps. Their differences between two substrates under one metal beat predicting none, though for electrons only narrowly without the gaps of over 5 eV, but those between two metals on one substrate didn't: they were 0.44 eV off against 0.38, though 70% of those measured at 0.2 eV or more had the right sign. The works were compared with those of 62 pairs, mostly from liquid drops on ceramics or glass and then raised by 28% (the median by which the solid metals' calculated surface energies exceed their liquids' measured surface tensions), and were 0.76 J/m² too high on average, most of all on nitrides, SiC and diamond, and their differences were worse than predicting none (1.04 against 0.54 J/m²). The dipole is unchecked. Where two metals' barriers were calculated to differ by 0.65 eV or more, the measured difference was typically a third of that, so a ranking of metals is the calculation's, and may not hold in real contacts. The 25 electron barriers that were calculated at 0.6 eV or less, with 1.5 eV or more for holes, were 0.5 eV too low on average. About a fifth of the library was added after this comparison: most of its magnets, ordered alloys and semimetals, every crystal of over 24 atoms, and those with Pr, Nd or a noble gas. Eleven electron barriers with those metals, seven of them Cr's, were then 0.77 eV off, or 0.43 without Cr on BN, which was 2.2 eV too low. Three more were stopped unfinished.", "properties": {"electron barrier": {"bar": "missed, with an error in a change of substrate of 0.63 eV, against a bar of 0.40 and 1.31 for predicting no change", "least_change_taken_as_resolved": "0.65 eV"}, "hole barrier": {"bar": "missed, with an error in a change of substrate of 0.80 eV, against a bar of 0.40 and 1.71 for predicting no change", "least_change_taken_as_resolved": "0.8 eV"}}, "failed": {"a barrier's change between two metals on one substrate": "an error of 0.44 eV, against a bar of 0.40 and 0.38 for predicting no change", "work of separation": "an error in a change of 1.04 J/m², against a bar of 0.45 and 0.54 for predicting no change"}}, "warnings": ["Nothing tests whether the two crystals would react, or whether this interface could be grown. Other faces, endings or oxygen contents can give very different values."], "caution": "Some of these results are doubtful; see the notes after them.", "substrate": {"formula": "BN", "space_group": "F-43m", "face": "(110)", "cells_in_the_ending": 1, "outer_planes_before_relaxing": "BN, BN at 1.3 Å, BN at 2.6 Å", "hse06_gap_eV": 5.79, "r2scan_rvv10_gap_without_spin_orbit_coupling_eV": 4.96, "spin_orbit_coupling_included": false, "bare_ionisation_energy_eV": 7.94, "bare_electron_affinity_eV": 2.15}, "film": {"formula": "In", "space_group": "I4/mmm", "face": "(110)", "cells_in_the_ending": 1, "outer_planes_before_relaxing": "In, In at 2.3 Å", "note": "The lattice lengths are the unstrained crystal's, and the bare levels the strained film's.", "bare_work_function_eV": 4.05}, "fit": "5 cells of In(110) on 6 of BN(110), with [3-3-1] along [001], in 55.3 Å² and 157 atoms; the film is strained by +2.7% and −2.5% in the plane and −0.1% along its normal", "values": {"electron_barrier_eV": 2.51, "hole_barrier_eV": 3.28, "work_of_separation_J_per_m2": 0.4, "shortest_distance_across_A": 2.4, "interface_dipole_eV": -0.61}, "standard_errors": {}, "definitions": {"electron_barrier_eV": "The substrate's conduction edge less the Fermi level.", "hole_barrier_eV": "The Fermi level less the substrate's valence edge.", "work_of_separation_J_per_m2": "The energy to part the interface into two relaxed slabs, with the film still strained.", "shortest_distance_across_A": "The shortest distance between an atom of the substrate and one of the film.", "interface_dipole_eV": "How far joining raises the film's levels against the substrate's, from where a common vacuum level puts them."}, "search": ["the learned potential PET-MAD, with D3's dispersion, relaxed 32 placings, and has a work of separation of 0.52 J/m² for this one", "BN ends, before relaxing and in one cell of its face, in BN, BN at 1.3 Å, BN at 2.6 Å"], "other_endings": [], "bonding": "shortest distance across 2.40 Å (In–B, the film's atom first); contacts within 1.17 times their covalent radii and 0.7 Å of both atoms' shortest: In–B 3.6 per nm² at 2.40–2.50 Å, In–N 1.8 per nm² at 2.44 Å", "structure": {"cell_A": [[0.0, 7.221, 0.0], [-7.659, 0.0, 0.0], [0.0, 0.0, 38.4]], "symbols": "B N B N B N B N B N B N B N B N B N B N B N B N B N B N B N B N B N B N B N B N B N B N B N B N B N B N B N B N B N B N B N B N B N B N B N B N B N B N B N B N B N B N B N B N B N B N B N B N B N B N B N B N B N B N B N B N B N B N B N B N B N B N B N B N B N B N In In In In In In In In In In In In In In In In In In In In In In In In In", "substrate_atoms": 132, "positions_from_the_learned_potential_A": [[-5.11, 3.42, 6.92], [-3.83, 2.76, 6.7], [-3.83, 1.8, 7.92], [-5.11, 0.92, 7.94], [-5.11, 7.22, 9.26], [-3.83, 2.71, 9.25], [-3.83, 1.81, 10.52], [-5.11, 0.9, 10.52], [-5.11, 3.61, 11.79], [-3.83, 2.71, 11.79], [-3.83, 1.81, 13.07], [-5.11, 0.9, 13.07], [-5.11, 0.0, 14.35], [-3.83, 2.71, 14.35], [-3.83, 1.81, 15.62], [-5.11, 0.9, 15.62], [-5.1, 7.22, 16.87], [-3.83, 2.71, 16.9], [-3.83, 1.82, 18.2], [-5.11, 0.93, 18.21], [-5.1, 7.06, 19.22], [-3.83, 2.78, 19.45], [-5.11, 7.03, 6.92], [-3.83, 6.38, 6.7], [-3.83, 5.41, 7.92], [-5.11, 4.53, 7.94], [-5.11, 3.61, 9.26], [-3.83, 6.32, 9.25], [-3.83, 5.42, 10.52], [-5.11, 4.51, 10.52], [-5.11, 7.22, 11.79], [-3.83, 6.32, 11.79], [-3.83, 5.42, 13.07], [-5.11, 4.51, 13.07], [-5.11, 3.61, 14.35], [-3.83, 6.32, 14.35], [-3.83, 5.42, 15.62], [-5.11, 4.51, 15.62], [-5.11, 3.61, 16.87], [-3.83, 6.32, 16.9], [-3.83, 5.43, 18.2], [-5.11, 4.55, 18.21], [-5.11, 3.44, 19.22], [-3.83, 6.4, 19.46], [-2.55, 3.42, 6.92], [-1.28, 2.76, 6.7], [-1.28, 1.8, 7.92], [-2.55, 0.92, 7.94], [-2.55, 7.22, 9.26], [-1.28, 2.71, 9.25], [-1.28, 1.81, 10.52], [-2.55, 0.9, 10.52], [-2.55, 3.61, 11.79], [-1.28, 2.71, 11.79], [-1.28, 1.81, 13.07], [-2.55, 0.9, 13.07], [-2.55, 0.0, 14.35], [-1.28, 2.71, 14.35], [-1.28, 1.81, 15.62], [-2.55, 0.9, 15.62], [-2.56, 0.0, 16.86], [-1.28, 2.71, 16.9], [-1.27, 1.81, 18.19], [-2.55, 0.94, 18.21], [-2.57, 7.07, 19.21], [-1.27, 2.78, 19.46], [-2.55, 7.03, 6.92], [-1.28, 6.38, 6.7], [-1.28, 5.41, 7.92], [-2.55, 4.53, 7.94], [-2.55, 3.61, 9.26], [-1.28, 6.32, 9.25], [-1.28, 5.42, 10.52], [-2.55, 4.51, 10.52], [-2.55, 7.22, 11.79], [-1.28, 6.32, 11.79], [-1.28, 5.42, 13.07], [-2.55, 4.51, 13.07], [-2.55, 3.61, 14.35], [-1.28, 6.32, 14.35], [-1.28, 5.42, 15.62], [-2.55, 4.51, 15.62], [-2.56, 3.61, 16.87], [-1.28, 6.32, 16.9], [-1.28, 5.42, 18.18], [-2.55, 4.55, 18.21], [-2.56, 3.45, 19.22], [-1.29, 6.4, 19.47], [-0.0, 3.42, 6.92], [-6.38, 2.76, 6.7], [-6.38, 1.8, 7.92], [-0.0, 0.92, 7.94], [-7.66, 7.22, 9.26], [-6.38, 2.71, 9.25], [-6.38, 1.81, 10.52], [-7.66, 0.9, 10.52], [0.0, 3.61, 11.79], [-6.38, 2.71, 11.79], [-6.38, 1.81, 13.07], [-7.66, 0.9, 13.07], [-7.66, 0.0, 14.35], [-6.38, 2.71, 14.35], [-6.38, 1.81, 15.62], [0.0, 0.9, 15.62], [-0.0, 7.22, 16.87], [-6.39, 2.71, 16.9], [-6.38, 1.81, 18.19], [-0.0, 0.93, 18.21], [-0.0, 7.06, 19.23], [-6.38, 2.78, 19.44], [-0.0, 7.03, 6.92], [-6.38, 6.38, 6.7], [-6.38, 5.41, 7.92], [-0.0, 4.53, 7.94], [-7.66, 3.61, 9.26], [-6.38, 6.32, 9.25], [-6.38, 5.42, 10.52], [-7.66, 4.51, 10.52], [0.0, 7.22, 11.79], [-6.38, 6.32, 11.79], [-6.38, 5.42, 13.07], [-7.66, 4.51, 13.07], [-7.66, 3.61, 14.35], [-6.38, 6.32, 14.35], [-6.38, 5.42, 15.62], [0.0, 4.51, 15.62], [-0.0, 3.61, 16.86], [-6.38, 6.32, 16.9], [-6.38, 5.43, 18.18], [-7.66, 4.55, 18.21], [-7.64, 3.46, 19.21], [-6.39, 6.39, 19.47], [-1.11, 1.99, 31.7], [-1.88, 4.16, 29.36], [-1.11, 2.0, 27.04], [-1.93, 3.98, 24.85], [-0.86, 2.46, 22.0], [-4.17, 3.44, 31.7], [-4.94, 5.6, 29.36], [-4.17, 3.44, 27.04], [-4.82, 5.85, 24.74], [-4.0, 3.52, 22.46], [-2.64, 6.33, 31.7], [-3.41, 1.27, 29.36], [-2.64, 6.33, 27.04], [-2.98, 0.61, 23.2], [-1.67, 5.52, 21.87], [-7.24, 4.88, 31.7], [-0.34, 7.05, 29.36], [-7.24, 4.89, 27.04], [-0.44, 6.98, 24.77], [-6.38, 5.23, 21.9], [-5.71, 0.55, 31.7], [-6.47, 2.71, 29.36], [-5.7, 0.55, 27.04], [-6.38, 2.91, 24.86], [-5.99, 0.95, 22.61]], "relaxed_positions_A": [[-5.11, 3.42, 6.92], [-3.83, 2.76, 6.7], [-3.83, 1.8, 7.92], [-5.11, 0.92, 7.94], [-5.11, 7.22, 9.26], [-3.83, 2.71, 9.25], [-3.83, 1.81, 10.52], [-5.11, 0.9, 10.52], [-5.11, 3.61, 11.79], [-3.83, 2.71, 11.79], [-3.83, 1.81, 13.07], [-5.11, 0.9, 13.07], [-5.11, 0.0, 14.35], [-3.83, 2.71, 14.35], [-3.83, 1.81, 15.62], [-5.11, 0.9, 15.62], [-5.11, 7.21, 16.88], [-3.83, 2.7, 16.9], [-3.83, 1.8, 18.22], [-5.11, 0.93, 18.2], [-5.1, 7.05, 19.2], [-3.81, 2.75, 19.47], [-5.11, 7.03, 6.92], [-3.83, 6.38, 6.7], [-3.83, 5.41, 7.92], [-5.11, 4.53, 7.94], [-5.11, 3.61, 9.26], [-3.83, 6.32, 9.25], [-3.83, 5.42, 10.52], [-5.11, 4.51, 10.52], [-5.11, 7.22, 11.79], [-3.83, 6.32, 11.79], [-3.83, 5.42, 13.07], [-5.11, 4.51, 13.07], [-5.11, 3.61, 14.35], [-3.83, 6.32, 14.35], [-3.83, 5.42, 15.62], [-5.11, 4.51, 15.62], [-5.11, 3.61, 16.91], [-3.83, 6.31, 16.89], [-3.84, 5.39, 18.2], [-5.11, 4.51, 18.19], [-5.12, 3.55, 19.46], [-3.84, 6.37, 19.44], [-2.55, 3.42, 6.92], [-1.28, 2.76, 6.7], [-1.28, 1.8, 7.92], [-2.55, 0.92, 7.94], [-2.55, 7.22, 9.26], [-1.28, 2.71, 9.25], [-1.28, 1.81, 10.52], [-2.55, 0.9, 10.52], [-2.55, 3.61, 11.79], [-1.28, 2.71, 11.79], [-1.28, 1.81, 13.07], [-2.55, 0.9, 13.07], [-2.55, 0.0, 14.35], [-1.28, 2.71, 14.35], [-1.28, 1.81, 15.62], [-2.55, 0.9, 15.62], [-2.55, -0.01, 16.88], [-1.28, 2.7, 16.89], [-1.27, 1.78, 18.2], [-2.55, 0.91, 18.2], [-2.54, 7.02, 19.24], [-1.27, 2.75, 19.42], [-2.55, 7.03, 6.92], [-1.28, 6.38, 6.7], [-1.28, 5.41, 7.92], [-2.55, 4.53, 7.94], [-2.55, 3.61, 9.26], [-1.28, 6.32, 9.25], [-1.28, 5.42, 10.52], [-2.55, 4.51, 10.52], [-2.55, 7.22, 11.79], [-1.28, 6.32, 11.79], [-1.28, 5.42, 13.07], [-2.55, 4.51, 13.07], [-2.55, 3.61, 14.35], [-1.28, 6.32, 14.35], [-1.28, 5.42, 15.62], [-2.55, 4.51, 15.62], [-2.55, 3.6, 16.88], [-1.28, 6.31, 16.9], [-1.27, 5.42, 18.23], [-2.55, 4.52, 18.19], [-2.54, 3.43, 19.22], [-1.29, 6.35, 19.45], [-0.0, 3.42, 6.92], [-6.38, 2.76, 6.7], [-6.38, 1.8, 7.92], [-0.0, 0.92, 7.94], [-7.66, 7.22, 9.26], [-6.38, 2.71, 9.25], [-6.38, 1.81, 10.52], [-7.66, 0.9, 10.52], [0.0, 3.61, 11.79], [-6.38, 2.71, 11.79], [-6.38, 1.81, 13.07], [-7.66, 0.9, 13.07], [-7.66, 0.0, 14.35], [-6.38, 2.71, 14.35], [-6.38, 1.81, 15.62], [0.0, 0.9, 15.62], [-0.0, 7.22, 16.9], [-6.38, 2.71, 16.89], [-6.4, 1.8, 18.2], [0.0, 0.9, 18.19], [-0.0, 7.13, 19.43], [-6.41, 2.74, 19.44], [-0.0, 7.03, 6.92], [-6.38, 6.38, 6.7], [-6.38, 5.41, 7.92], [-0.0, 4.53, 7.94], [-7.66, 3.61, 9.26], [-6.38, 6.32, 9.25], [-6.38, 5.42, 10.52], [-7.66, 4.51, 10.52], [0.0, 7.22, 11.79], [-6.38, 6.32, 11.79], [-6.38, 5.42, 13.07], [-7.66, 4.51, 13.07], [-7.66, 3.61, 14.35], [-6.38, 6.32, 14.35], [-6.38, 5.42, 15.62], [0.0, 4.51, 15.62], [0.0, 3.6, 16.88], [-6.38, 6.32, 16.9], [-6.37, 5.41, 18.2], [-7.66, 4.54, 18.2], [-7.67, 3.45, 19.22], [-6.35, 6.36, 19.44], [-0.3, 0.29, 31.74], [-1.07, 2.45, 29.4], [-0.3, 0.29, 27.08], [-1.07, 2.36, 24.76], [0.32, 1.44, 21.38], [-3.37, 1.73, 31.74], [-4.13, 3.9, 29.4], [-3.36, 1.74, 27.08], [-3.4, 4.71, 24.38], [-3.36, 2.39, 21.9], [-1.83, 4.62, 31.74], [-2.6, -0.44, 29.4], [-1.83, 4.62, 27.08], [-1.89, -0.06, 23.06], [-0.89, 4.36, 22.22], [-6.43, 3.18, 31.74], [0.46, 5.34, 29.4], [-6.43, 3.18, 27.08], [0.47, 5.65, 24.75], [-5.45, 5.06, 21.29], [-4.9, -1.16, 31.74], [-5.66, 1.01, 29.4], [-4.9, -1.15, 27.08], [-5.64, 2.62, 24.2], [-5.0, -0.02, 23.16]], "largest_force_eV_per_A": 0.093}, "notes_on_the_results": {"known_limit": "Against measurements of liquid metals on crystals with a gap, this method's works of separation did worse than predicting no change. They are those of ideal, clean faces, and can be many times the measured ones, above all on diamond, SiC and nitrides. Our DFT code often warns that a k-mesh, which is shifted off Γ, lacks the crystal's symmetry. For 107 bulk crystals with that warning, the HSE06 gaps were within 0.1 eV of VASP's. Its effect on the slabs is untested. ", "warnings": ["The joined cell has rearranged, moving an atom of In in In by 2.4 Å, and another search could end elsewhere.", "The calculated cell of In differs in shape from its measured one by over 5%, so the fit and the strains may not be the real crystal's."]}, "run_times": ["structure search with the learned potential PET-MAD and D3 (157 atoms): 459 s on 16 vCPUs (AMD EPYC).", "r²SCAN+rVV10 potentials and edges of a bulk crystal in our DFT code (2 atoms): 5 s on 16 vCPUs (AMD EPYC).", "HSE06 band edges of a bulk crystal in our DFT code (2 atoms): 6 s on 16 vCPUs (AMD EPYC).", "r²SCAN+rVV10 relaxation of a slab in our DFT code, 5 runs (25 to 157 atoms): 23 to 807 s each on 16 vCPUs (AMD EPYC, Intel Xeon).", "r²SCAN+rVV10 single point of a slab in our DFT code, 3 runs (25 to 157 atoms): 15 to 133 s each on 16 vCPUs (AMD EPYC)."]}